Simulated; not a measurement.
{"formula": "KV6O11", "space_group": "P2_1", "property": "magnetic ground state among collinear orders", "method": {"name": "r²SCAN+U (U = 1 eV on V)", "program": "dft", "known_error": "On oxides and halides with a U in our tests, it told rightly whether a magnet has a net moment or is an antiferromagnet in 158 of 184, missed measured ordered moments by 0.3 μB on average, and gave an order to 10 of 11 that really have none. Its competing phases and elements may have used any of our builds. Put on one zero, their energies agreed within 0.13 meV per atom in nine of ten, but about one magnetic run in fifty ended in another state."}, "notes": ["The moments are spins alone, and a site's is that within a sphere whose radius is about 0.4 of its atom's shortest bond.", "A label such as V3 counts that element's sites, in the structure's order.", "In our tests on oxides, the gap in r²SCAN with a U missed measured ones by 0.5 eV on average, and was about as often too wide as too narrow.", "With a U, an order of the d orbitals can distort a crystal far more than it really does."], "caution": "Some of these results are doubtful; see the notes after them.", "values": {"magnetic_order": "ferromagnetic", "kind_of_order_is_decided_in_this_method": true, "net_moment_μB_per_formula_unit": 9.0, "magnetisation_T": 0.55, "site_moments_μB": {"V3": 0.86, "V5": 1.46, "V6": 1.43, "V2": 0.94, "V1": 1.31, "V4": 1.08, "O10": -0.07, "O9": -0.08, "O7": -0.05, "O8": -0.04, "O1": -0.04, "O2": -0.06}, "list_of_orders": [{"order": "parallel spins", "energy_meV_per_magnetic_atom": 0}, {"order": "spins opposed in none of the V5–V6 pairs at 2.74 Å, none of the V1–V4 pairs at 2.77 Å, all of the V1–V2 pairs at 2.89 Å, all at 2.91 Å, all of the V2–V6 pairs at 3.44 Å, none of the V3–V5 pairs at 3.59 Å, none of the V3–V6 pairs at 3.60 Å and none of the V3–V5 pairs at 3.62 Å", "energy_meV_per_magnetic_atom": 9.1}, {"order": "spins opposed in all of the V5–V6 pairs at 2.74 Å, none of the V1–V4 pairs at 2.77 Å, none of the V1–V2 pairs at 2.89 Å, none at 2.91 Å, none of the V2–V6 pairs at 3.44 Å, all of the V3–V5 pairs at 3.59 Å, none of the V3–V6 pairs at 3.60 Å and all of the V3–V5 pairs at 3.62 Å", "energy_meV_per_magnetic_atom": 9.3}, {"order": "spins opposed in none of the V5–V6 pairs at 2.74 Å, none of the V1–V4 pairs at 2.77 Å, none of the V1–V2 pairs at 2.89 Å, all at 2.91 Å, none of the V2–V6 pairs at 3.44 Å, none of the V3–V5 pairs at 3.59 Å, none of the V3–V6 pairs at 3.60 Å and half of the V3–V5 pairs at 3.62 Å", "energy_meV_per_magnetic_atom": 13.9}]}, "structure": {"cell": {"a": 5.724, "b": 13.165, "c": 5.804, "beta": 119.03}, "sites": [["K", "2a", 0.1682, 0, 0.3344], ["V", "2a", 0.0032, 0.2503, 0.4933], ["V", "2a", 0.0072, 0.7521, 0.0138], ["V", "2a", 0.167, 0.5018, 0.3343], ["V", "2a", 0.486, 0.2505, 0.4914], ["V", "2a", 0.4979, 0.6056, 0.9962], ["V", "2a", 0.4981, 0.8977, 0.9989], ["O", "2a", 0.1509, 0.673, 0.8322], ["O", "2a", 0.1619, 0.3259, 0.8343], ["O", "2a", 0.1624, 0.3399, 0.3161], ["O", "2a", 0.1697, 0.6632, 0.3304], ["O", "2a", 0.1997, 0.0003, 0.8559], ["O", "2a", 0.3225, 0.1733, 0.169], ["O", "2a", 0.325, 0.8262, 0.6435], ["O", "2a", 0.3323, 0.8258, 0.1691], ["O", "2a", 0.3338, 0.172, 0.6564], ["O", "2a", 0.3377, 0.4991, 0.6749], ["O", "2a", 0.3439, 0.5001, 0.1431]], "relaxed_in": "r²SCAN+U (U = 1 eV on V)", "starting_structure": "a calculated one from the Materials Project"}, "ground_state": {"method": "r²SCAN+U", "program": "dft", "energy_above_hull_meV_per_atom": 10}, "notes_on_the_results": {"notes": ["By their coarse meshes of k-points, the list's energies can be several meV off.", "The crystal's structure is within 0.1 Å of space group Cmc2_1.", "The crystal's relaxation began in space group P6_3/mmc with 36 atoms in the primitive cell, and didn't keep that symmetry.", "The pairs that O bridges at over 140° are V–O–V at 3.65 Å (142°).", "This is the lowest state found from 50 collinear starts. The list's distances and energies, per V, are from rougher runs with fewer k-points, on the structure relaxed from parallel spins. With the two compared states relaxed and with the full k-points, the best other state (spins opposed in none of the V5–V6 pairs at 2.74 Å, all of V1–V4 at 2.77 Å, all of V1–V2 at 2.89 Å, all at 2.91 Å, all of V2–V6 at 3.44 Å, none of V3–V5 at 3.59 Å, half of V3–V6 at 3.60 Å and half of V3–V5 at 3.62 Å) lies 5.4 meV per V higher. The list leaves out further states, from +11.0 up.", "The best other state, which lay at +31 meV per V in the rougher runs, has relaxed into a structure that differs from the ground state's by a strain of up to 1.0% and shifts of up to 0.14 Å. A start with parallel spins that is relaxed from there reaches no clearly lower form.", "The electrons with a U may settle in several states, and this is the lowest that a search found in this cell. The orbitals with a U have less symmetry than the starting structure, and the atoms were free to follow. A run that starts from free atoms' orbitals, with high parallel spins, ends instead in a metal. That lies 11 meV per atom above the lowest state that a search of the orbitals finds, with both on a starting guess that a learned potential had relaxed and DFT hadn't."]}}